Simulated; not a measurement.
{"molecule": "Ta(NtBu)(NEt2)3", "what": "How (tert-butylimido)tris(diethylamido)tantalum (TBTDET) ionises, takes up an electron and breaks into ions, in the gas", "formula": "C16H39N4Ta", "ligands": {"NtBu": "tert-butylimido", "NEt2": "diethylamido"}, "about": "Each species is calculated as one molecule in vacuum, in its lowest form found. Molecules are chosen to fill series, and some have never been made.", "series": ["The ions of Ta(NtBu)X3, in the gas", "The ions of Ta(NtBu)(NEt2)ₙ, in the gas", "Ions by the loss of NtBu from Ta(NtBu)X3, in the gas", "Ions by the loss of NtBu from Ta(NtBu)(NEt2)ₙ, in the gas", "Ions by the loss of X from Ta(NtBu)X3, in the gas", "Ions by the loss of NEt2 from Ta(NtBu)(NEt2)ₙ, in the gas"], "method": {"program": "PySCF 2.15.1, with density fitting. Our own code converges most of its orbitals, by direct minimisation, moves the atoms, and does some of its sums in a faster order.", "structures": "Relaxed in ωB97X-D3(BJ) and def2-TZVP (def2-SVP on C and H past 12 atoms), with core potentials beyond Kr, and with diffuse s and p functions for an anion. Differences of its forces gave the harmonic vibrations. Hirshfeld's charges and spins rest on spherical, spin-restricted Hartree–Fock atoms in their ground configurations, with fractional fillings.", "search": "A neutral's shapes, conformers and spins were searched with the learned potential OrbMol-v2, and then with DFT. Each ion was relaxed in its likely spins, first in def2-SVP, from the neutral's structure, from forms that the potential proposed and, with up to 8 atoms, from stretched and bent ones. It's the lowest form that any start reached, even if its bonds changed. Other isomers weren't searched for, and may lie lower.", "energies": "Differences of single points on those structures, with all electrons and scalar relativity (X2C), in x2c-TZVPPall with diffuse s, p and d functions (on H, x2c-TZVPall with a diffuse s). Each electronic state is the lowest found in ωB97X-D3(BJ), and the other methods start from it. Open shells are unrestricted, and so is a singlet where that was found to lower it. The main method is ωB97M-V, whose VV10 term is added after convergence, and B2GP-PLYP is a double hybrid. Each species has the spin that is lowest in ωB97M-V, unless all three other functionals put another lower. PBE0, and r²SCAN more so, tend to spread a hole or an extra electron too widely, which makes such ions too stable. An anion counts only if it holds its electron, in ωB97M-V and at its own structure, since the energy of one that doesn't depends on the basis.", "shared_terms": "Every method's value includes the same spin–orbit shift, from two-component X2C with Boettger's screening, in a split-valence basis, with 30% exact and 70% non-collinear Slater exchange, whose spin part is scaled where a transition metal's spin would otherwise change. In tests that scaling itself lowered a state by up to 0.14 eV (2% of an ionisation energy), and which states had it isn't recorded. The shift can also miss much of a degenerate level's lowering, which matters most in small radicals of heavy metals. Adiabatic values and thresholds are for 0 K, with the same unscaled zero-point energies. Vertical ones have none. An affinity is positive where the anion lies below the neutral.", "neutrals_whose_search_was_refined_in_PBE0-D3(BJ)_in_dft": ["Ta(NtBu)(NEt2)3", "Ta(NtBu)(NEt2)2", "NEt2"]}, "checks_against_measurements": ["On 24 measured vertical ionisation energies of transition metals' compounds (d⁰ and d¹⁰ halides and oxides, metallocenes and two carbonyls), ωB97M-V is off by a mean of 0.22 eV (2.3%), which passes the limit of 5% that was set beforehand, as do its trends. It had no case like this one, so this counts as unchecked.", "On 23 measured adiabatic ionisation energies of transition metals' compounds (small oxides, carbonyls, Cp compounds and three monofluorides), ωB97M-V is off by a mean of 0.22 eV (2.9%), which passes the limit of 5% that was set beforehand, as do its trends. It had no case like this one, so this counts as unchecked.", "On 36 measured adiabatic electron affinities of transition metals' compounds (mostly oxides and carbonyls, with only two halides), ωB97M-V is off by a mean of 0.20 eV (9.8%), which passes the limit of 12% that was set beforehand, as do its trends. It had no case like this one, so this counts as unchecked.", "On 14 measured vertical detachment energies (two thirds of them of metal halides' closed-shell anions), ωB97M-V is off by a mean of 0.13 eV (2.7%), but that is too few to judge. It gave no value for 1 more. Its mean signed error is -2.0%, and its largest is 0.22 eV. Its differences between related molecules are 17% off, and 5 of the 5 that are clearly not zero have the right sign. The other methods' mean errors are PBE0-D3(BJ) 11.1% on 14, r²SCAN-D4 15.0% on 14, B2GP-PLYP-D3(BJ) 5.4% on 14, CCSD(T) 1.2% on 14.", "On 16 measured thresholds of dissociative ionisation (of halomethanes, three hydrides and three carbonyls), ωB97M-V is off by a mean of 0.25 eV (2.1%), which passes the limit of 3% that was set beforehand, as do its trends. It had no case like this one, so this counts as unchecked.", "Vertical affinities and the other thresholds have no check of their own."], "check_of_the_search": "120 of these molecules, of up to 25 atoms, were drawn at random and calculated again from other starts, with twice the search. Of 63 main-group ones, 59 kept their ionisation energies and adiabatic affinity within 0.05 eV (about 0.5% of an ionisation energy), and in 1 a value changed by over 0.2 eV or only one search found the ion. Of 57 with a transition metal, 54 kept their ionisation energies and adiabatic affinity within 0.05 eV (about 0.5% of an ionisation energy), and in none a value changed by over 0.2 eV or only one search found the ion.", "check_in_a_second_code": "Psi4 1.11 repeated ωB97M-V's single points for 56 small molecules drawn at random, from its own first guess and with no search for the electronic state. Of 99 adiabatic ionisation energies and affinities, 88 agree within 0.02 eV (about 0.2% of an ionisation energy, or 1% of an affinity), and 9 differ by over 0.1 eV. In 8 of those Psi4's total energies are the higher, as they would be if it stopped in a higher state. The median difference is 0.3 meV. ", "doubts": ["Some of these results are doubtful; see the notes after them."], "ionisation": {"vertical_ionisation_energy": {"eV": {"ωB97M-V": 7.31, "PBE0-D3(BJ)": 6.84, "r²SCAN-D4": 6.58, "B2GP-PLYP-D3(BJ)": 7.03}, "agreement": "They agree on its sign, and span 0.73 eV (10% of ωB97M-V's).", "of_which_eV": {"spin–orbit": 0.0}}, "adiabatic_ionisation_energy": {"eV": {"ωB97M-V": 6.9, "PBE0-D3(BJ)": 6.66, "r²SCAN-D4": 6.51, "B2GP-PLYP-D3(BJ)": 6.8}, "agreement": "They agree on its sign, and span 0.39 eV (6% of ωB97M-V's).", "of_which_eV": {"zero-point": 0.03, "spin–orbit": 0.0}}, "the_ion's_relaxation_from_the_neutral's_structure_in_ωB97M-V_eV": -0.45, "the_orbital_that_is_emptied_in_ωB97M-V": {"percent_on": {"N 2p": 78, "H 1s": 10, "C 2p": 8}, "rms_radius_Å": 2.5, "without_that_electron_it_is_a": "doublet"}}, "attachment": {"adiabatic_electron_affinity": {"eV": {"ωB97M-V": -0.3, "PBE0-D3(BJ)": -0.39, "r²SCAN-D4": -0.34, "B2GP-PLYP-D3(BJ)": -0.55}, "agreement": "They agree on its sign, and span 0.25 eV (83% of ωB97M-V's).", "of_which_eV": {"zero-point": 0.14, "spin–orbit": -0.02}}, "anion's_vertical_detachment_energy": {"eV": {"ωB97M-V": 0.72, "PBE0-D3(BJ)": 0.64, "r²SCAN-D4": 0.64, "B2GP-PLYP-D3(BJ)": 0.44}, "agreement": "They agree on its sign, and span 0.28 eV (39% of ωB97M-V's).", "of_which_eV": {"spin–orbit": 0.01}}, "the_extra_electron's_orbital_in_the_relaxed_anion_in_ωB97M-V": {"percent_on": {"Ta 5d": 72, "Ta 6s": 10, "N 2p": 6}, "rms_radius_Å": 1.8, "without_that_electron_it_is_a": "singlet"}, "notes": ["At the neutral's structure, Ta(NtBu)(NEt2)3⁻ isn't bound in these calculations, so no vertical affinity is given.", "In ωB97M-V the anion lies above the neutral and a free electron, so it's at best metastable."]}, "breaking": {"a_threshold_is": "The least energy that an electron has to bring, for two parts at rest in their lowest forms. An ion can appear later than that, since no barrier or rate of breaking is calculated, and attachment happens only at the molecule's resonances, which aren't calculated either. A negative threshold means that the step gives out energy. To break a bond into neutrals or an ion pair, an electron usually has to excite the molecule first, which can take several eV more than the energy given. Only the breaks that are listed were calculated, and another, such as one within a ligand or the loss of H2 or HX, may need less.", "breaks": [{"parts": [{"species": "Ta(NEt2)3", "name": "tris(diethylamido)tantalum", "spins": {"Ta(NEt2)3": "singlet", "Ta(NEt2)3⁺": "doublet", "Ta(NEt2)3⁻": "doublet"}, "in_ωB97M-V_eV": {"adiabatic ionisation energy": 4.7, "adiabatic electron affinity": -0.14}}, {"species": "NtBu", "name": "tert-butylnitrene", "spins": {"NtBu": "triplet", "NtBu⁺": "doublet", "NtBu⁻": "doublet"}, "in_ωB97M-V_eV": {"adiabatic ionisation energy, to NtBu⁺ (rearranged)": 6.0, "adiabatic electron affinity": 0.28}, "notes": ["NtBu⁺ has 1 stretched or broken C–C bond (2.60 Å) and 1 new C–N contact at a bonding distance (1.42 Å)."]}], "thresholds": [{"bond dissociation energy at 0 K": "Ta(NtBu)(NEt2)3 → Ta(NEt2)3 + NtBu", "eV": {"ωB97M-V": 6.22, "PBE0-D3(BJ)": 6.22, "r²SCAN-D4": 6.18, "B2GP-PLYP-D3(BJ)": 6.53}, "agreement": "They agree on its sign, and span 0.35 eV (6% of ωB97M-V's).", "of_which_eV": {"zero-point": -0.13, "spin–orbit": 0.02}}, {"dissociative ionisation": "e⁻ + Ta(NtBu)(NEt2)3 → Ta(NEt2)3⁺ + NtBu + 2 e⁻", "eV": {"ωB97M-V": 10.92, "PBE0-D3(BJ)": 10.69, "r²SCAN-D4": 10.6, "B2GP-PLYP-D3(BJ)": 11.08}, "agreement": "They agree on its sign, and span 0.48 eV (4% of ωB97M-V's).", "of_which_eV": {"zero-point": -0.05, "spin–orbit": 0.05}, "dissociation_energy_of_Ta(NtBu)(NEt2)3⁺_into_these_in_ωB97M-V_eV": 4.02}, {"dissociative ionisation": "e⁻ + Ta(NtBu)(NEt2)3 → Ta(NEt2)3 + NtBu⁺ (rearranged) + 2 e⁻", "eV": {"ωB97M-V": 12.22, "PBE0-D3(BJ)": 12.14, "r²SCAN-D4": 12.09, "B2GP-PLYP-D3(BJ)": 12.53}, "agreement": "They agree on its sign, and span 0.44 eV (4% of ωB97M-V's).", "of_which_eV": {"zero-point": -0.13, "spin–orbit": 0.02}, "dissociation_energy_of_Ta(NtBu)(NEt2)3⁺_into_these_in_ωB97M-V_eV": 5.32}, {"dissociative attachment": "e⁻ + Ta(NtBu)(NEt2)3 → Ta(NEt2)3⁻ + NtBu", "eV": {"ωB97M-V": 6.35, "PBE0-D3(BJ)": 6.25, "r²SCAN-D4": 6.15, "B2GP-PLYP-D3(BJ)": 7.07}, "agreement": "They agree on its sign, and span 0.92 eV (14% of ωB97M-V's).", "of_which_eV": {"zero-point": -0.26, "spin–orbit": 0.05}, "dissociation_energy_of_Ta(NtBu)(NEt2)3⁻_into_these_in_ωB97M-V_eV": 6.05}, {"dissociative attachment": "e⁻ + Ta(NtBu)(NEt2)3 → Ta(NEt2)3 + NtBu⁻", "eV": {"ωB97M-V": 5.94, "PBE0-D3(BJ)": 6.02, "r²SCAN-D4": 5.9, "B2GP-PLYP-D3(BJ)": 6.29}, "agreement": "They agree on its sign, and span 0.39 eV (7% of ωB97M-V's).", "of_which_eV": {"zero-point": -0.21, "spin–orbit": 0.02}, "dissociation_energy_of_Ta(NtBu)(NEt2)3⁻_into_these_in_ωB97M-V_eV": 5.64}, {"ion pair": "e⁻ + Ta(NtBu)(NEt2)3 → Ta(NEt2)3⁺ + NtBu⁻ + e⁻", "eV": {"ωB97M-V": 10.64, "PBE0-D3(BJ)": 10.49, "r²SCAN-D4": 10.32, "B2GP-PLYP-D3(BJ)": 10.84}, "agreement": "They agree on its sign, and span 0.52 eV (5% of ωB97M-V's).", "of_which_eV": {"zero-point": -0.13, "spin–orbit": 0.05}}]}, {"parts": [{"species": "Ta(NtBu)(NEt2)2", "name": "(tert-butylimido)bis(diethylamido)tantalum", "spins": {"Ta(NtBu)(NEt2)2": "doublet", "Ta(NtBu)(NEt2)2⁺": "singlet", "Ta(NtBu)(NEt2)2⁻": "singlet"}, "in_ωB97M-V_eV": {"adiabatic ionisation energy, to Ta(NtBu)(NEt2)2⁺ (rearranged)": 5.65, "adiabatic electron affinity": 0.5}, "notes": ["Ta(NtBu)(NEt2)2⁺ has 2 new Ta–C contacts at a bonding distance (2.64, 2.75 Å) and 1 new Ta–H contact at a bonding distance (2.31 Å).", "In the search's def2-SVP, the lowest form with the neutral's bonds is a singlet 0.4 eV higher, which may not be a minimum."]}, {"species": "NEt2", "name": "diethylaminyl radical", "spins": {"NEt2": "doublet", "NEt2⁺": "singlet", "NEt2⁻": "singlet"}, "in_ωB97M-V_eV": {"adiabatic ionisation energy, to NEt2⁺ (rearranged)": 5.09, "adiabatic electron affinity": 0.66}, "notes": ["NEt2⁺ has 1 stretched or broken C–H bond (1.97 Å) and 1 new N–H contact at a bonding distance (1.02 Å).", "In the search's def2-SVP, the lowest form with the neutral's bonds is a triplet 3.6 eV higher, which may not be a minimum."]}], "thresholds": [{"bond dissociation energy at 0 K": "Ta(NtBu)(NEt2)3 → Ta(NtBu)(NEt2)2 + NEt2", "eV": {"ωB97M-V": 3.98, "PBE0-D3(BJ)": 3.86, "r²SCAN-D4": 3.71, "B2GP-PLYP-D3(BJ)": 4.14}, "agreement": "They agree on its sign, and span 0.43 eV (11% of ωB97M-V's).", "of_which_eV": {"zero-point": -0.13, "spin–orbit": 0.04}}, {"dissociative ionisation": "e⁻ + Ta(NtBu)(NEt2)3 → Ta(NtBu)(NEt2)2⁺ (rearranged) + NEt2 + 2 e⁻", "eV": {"ωB97M-V": 9.63, "PBE0-D3(BJ)": 9.36, "r²SCAN-D4": 9.23, "B2GP-PLYP-D3(BJ)": 9.51}, "agreement": "They agree on its sign, and span 0.40 eV (4% of ωB97M-V's).", "of_which_eV": {"zero-point": -0.09, "spin–orbit": 0.0}, "dissociation_energy_of_Ta(NtBu)(NEt2)3⁺_into_these_in_ωB97M-V_eV": 2.73}, {"dissociative ionisation": "e⁻ + Ta(NtBu)(NEt2)3 → Ta(NtBu)(NEt2)2 + NEt2⁺ (rearranged) + 2 e⁻", "eV": {"ωB97M-V": 9.08, "PBE0-D3(BJ)": 9.03, "r²SCAN-D4": 8.97, "B2GP-PLYP-D3(BJ)": 9.2}, "agreement": "They agree on its sign, and span 0.23 eV (3% of ωB97M-V's).", "of_which_eV": {"zero-point": -0.01, "spin–orbit": 0.04}, "dissociation_energy_of_Ta(NtBu)(NEt2)3⁺_into_these_in_ωB97M-V_eV": 2.18}, {"dissociative attachment": "e⁻ + Ta(NtBu)(NEt2)3 → Ta(NtBu)(NEt2)2⁻ + NEt2", "eV": {"ωB97M-V": 3.48, "PBE0-D3(BJ)": 3.48, "r²SCAN-D4": 3.31, "B2GP-PLYP-D3(BJ)": 3.65}, "agreement": "They agree on its sign, and span 0.34 eV (10% of ωB97M-V's).", "of_which_eV": {"zero-point": -0.23, "spin–orbit": 0.04}, "dissociation_energy_of_Ta(NtBu)(NEt2)3⁻_into_these_in_ωB97M-V_eV": 3.18}, {"dissociative attachment": "e⁻ + Ta(NtBu)(NEt2)3 → Ta(NtBu)(NEt2)2 + NEt2⁻", "eV": {"ωB97M-V": 3.32, "PBE0-D3(BJ)": 3.28, "r²SCAN-D4": 3.11, "B2GP-PLYP-D3(BJ)": 3.47}, "agreement": "They agree on its sign, and span 0.36 eV (11% of ωB97M-V's).", "of_which_eV": {"zero-point": -0.22, "spin–orbit": 0.04}, "dissociation_energy_of_Ta(NtBu)(NEt2)3⁻_into_these_in_ωB97M-V_eV": 3.02}, {"ion pair": "e⁻ + Ta(NtBu)(NEt2)3 → Ta(NtBu)(NEt2)2⁻ + NEt2⁺ (rearranged) + e⁻", "eV": {"ωB97M-V": 8.58, "PBE0-D3(BJ)": 8.64, "r²SCAN-D4": 8.57, "B2GP-PLYP-D3(BJ)": 8.72}, "agreement": "They agree on its sign, and span 0.15 eV (2% of ωB97M-V's).", "of_which_eV": {"zero-point": -0.1, "spin–orbit": 0.04}}]}], "notes": ["In ωB97M-V the lowest dissociative ionisation here is e⁻ + Ta(NtBu)(NEt2)3 → Ta(NtBu)(NEt2)2 + NEt2⁺ (rearranged) + 2 e⁻, at 9.08 eV. It's the lowest in the other methods too.", "Of the thresholds given, the lowest whose ion keeps its own bonds is e⁻ + Ta(NtBu)(NEt2)3 → Ta(NEt2)3⁺ + NtBu + 2 e⁻, at 10.92 eV.", "In ωB97M-V the lowest dissociative attachment here is e⁻ + Ta(NtBu)(NEt2)3 → Ta(NtBu)(NEt2)2 + NEt2⁻, at 3.32 eV. It's the lowest in the other methods too."]}, "structures": [{"species": "Ta(NtBu)(NEt2)3", "spin": "singlet", "in_ωB97X-D3(BJ)": {"parts": [{"part": "Ta", "count": 1, "Hirshfeld_charge_e": 0.66}, {"part": "NtBu", "count": 1, "distances_Å": {"Ta–N": 1.772}, "Hirshfeld_charge_e": -0.29}, {"part": "NEt2", "count": 2, "distances_Å": {"Ta–N": 1.999}, "Hirshfeld_charge_e": -0.11}, {"part": "NEt2", "count": 1, "distances_Å": {"Ta–N": 2.012}, "Hirshfeld_charge_e": -0.13}], "angles_degrees": {"N–Ta–N": [107, 108, 110, 111]}, "zero_point_energy_eV": 14.877, "atoms_Å": "Ta 0.000 0.000 0.000; C 0.849 3.821 0.585; C 1.087 2.617 1.511; C 2.590 2.463 1.792; C 0.335 2.818 2.836; N 0.606 1.426 0.861; H 1.371 3.671 -0.372; H 1.214 4.755 1.043; H -0.226 3.933 0.373; H 2.992 3.352 2.307; H 3.145 2.327 0.851; H 2.769 1.580 2.426; H 0.481 1.948 3.495; H -0.745 2.932 2.655; H 0.694 3.718 3.362; C 3.258 -0.278 -2.737; C 2.839 -0.238 -1.268; N 1.522 -0.810 -1.011; C 1.353 -2.211 -1.379; C 2.282 -3.174 -0.641; H 2.499 0.207 -3.372; H 3.397 -1.308 -3.102; H 4.214 0.251 -2.876; H 2.811 0.806 -0.926; H 3.611 -0.742 -0.654; H 1.459 -2.346 -2.473; H 0.310 -2.503 -1.156; H 3.336 -3.007 -0.911; H 2.037 -4.219 -0.889; H 2.181 -3.038 0.447; C -1.810 -0.396 3.446; C -0.622 -1.128 2.822; N -0.722 -1.268 1.373; C -1.662 -2.282 0.905; C -1.213 -3.723 1.155; H -1.686 -0.304 4.538; H -2.759 -0.924 3.262; H -1.895 0.616 3.021; H -0.506 -2.121 3.295; H 0.302 -0.574 3.045; H -2.662 -2.122 1.351; H -1.816 -2.140 -0.181; H -1.115 -3.935 2.231; H -1.944 -4.436 0.742; H -0.235 -3.915 0.687; C -2.806 1.999 0.191; C -2.320 1.710 -1.224; N -1.461 0.534 -1.277; C -1.541 -0.207 -2.530; C -0.932 0.526 -3.725; H -3.452 2.892 0.213; H -1.953 2.176 0.862; H -3.376 1.144 0.587; H -1.806 2.604 -1.627; H -3.198 1.538 -1.876; H -1.022 -1.176 -2.413; H -2.598 -0.461 -2.744; H -1.003 -0.080 -4.643; H -1.449 1.481 -3.910; H 0.129 0.744 -3.530"}}, {"species": "Ta(NtBu)(NEt2)3⁺", "spin": "doublet", "⟨S²⟩_in_ωB97M-V": 0.76, "starts_relaxed": {"by the learned potential": 40, "by DFT": 3}, "in_ωB97X-D3(BJ)": {"parts": [{"part": "Ta", "count": 1, "Hirshfeld_charge_e": 0.67, "Hirshfeld_spin": -0.05}, {"part": "NtBu", "count": 1, "distances_Å": {"Ta–N": 1.765}, "Hirshfeld_charge_e": -0.14, "Hirshfeld_spin": 0.16}, {"part": "NEt2", "count": 1, "distances_Å": {"Ta–N": 1.981}, "Hirshfeld_charge_e": 0.01, "Hirshfeld_spin": 0.03}, {"part": "NEt2", "count": 1, "distances_Å": {"Ta–N": 1.955}, "Hirshfeld_charge_e": 0.05, "Hirshfeld_spin": 0.0}, {"part": "NEt2", "count": 1, "distances_Å": {"Ta–N": 2.16}, "Hirshfeld_charge_e": 0.41, "Hirshfeld_spin": 0.86}], "angles_degrees": {"N–Ta–N": [99, 107, 108, 109, 115, 117]}, "zero_point_energy_eV": 14.911, "atoms_Å": "Ta 0.000 0.000 0.000; C -0.040 3.965 0.374; C 0.935 2.924 0.944; C 2.351 3.173 0.408; C 0.927 2.977 2.478; N 0.486 1.614 0.523; H -0.066 3.915 -0.726; H 0.272 4.980 0.663; H -1.057 3.794 0.757; H 2.720 4.157 0.736; H 2.362 3.156 -0.693; H 3.046 2.403 0.777; H 1.591 2.204 2.895; H -0.090 2.814 2.866; H 1.276 3.960 2.832; C 2.718 -2.888 0.152; C 1.657 -2.363 -0.812; N 1.551 -0.898 -0.843; C 2.779 -0.208 -1.271; C 3.320 -0.672 -2.620; H 2.563 -2.478 1.163; H 3.735 -2.620 -0.172; H 2.670 -3.986 0.211; H 0.676 -2.777 -0.528; H 1.846 -2.742 -1.830; H 3.558 -0.328 -0.498; H 2.556 0.866 -1.312; H 3.707 -1.701 -2.585; H 4.153 -0.022 -2.928; H 2.547 -0.626 -3.404; C -2.375 -0.482 3.453; C -0.934 -0.538 2.953; N -0.817 -0.890 1.536; C -1.386 -2.179 1.132; C -0.781 -3.397 1.822; H -2.396 -0.121 4.492; H -2.860 -1.470 3.442; H -2.980 0.206 2.841; H -0.354 -1.255 3.560; H -0.453 0.440 3.078; H -2.482 -2.169 1.274; H -1.256 -2.281 0.029; H -1.026 -3.402 2.894; H -1.180 -4.325 1.387; H 0.315 -3.405 1.724; C -3.279 1.675 0.045; C -2.966 0.489 -0.877; N -1.591 0.564 -1.348; C -1.421 1.205 -2.634; C 0.027 1.426 -3.027; H -4.320 1.597 0.393; H -3.161 2.631 -0.487; H -2.612 1.676 0.918; H -3.652 0.477 -1.739; H -3.091 -0.452 -0.318; H -1.951 0.582 -3.380; H -1.981 2.160 -2.599; H 0.078 1.914 -4.010; H 0.538 2.072 -2.297; H 0.568 0.471 -3.092"}}, {"species": "Ta(NtBu)(NEt2)3⁻", "spin": "doublet", "⟨S²⟩_in_ωB97M-V": 0.75, "starts_relaxed": {"by the learned potential": 40, "by DFT": 3}, "in_ωB97X-D3(BJ)": {"parts": [{"part": "Ta", "count": 1, "Hirshfeld_charge_e": 0.56, "Hirshfeld_spin": 0.76}, {"part": "NtBu", "count": 1, "distances_Å": {"Ta–N": 1.825}, "Hirshfeld_charge_e": -0.53, "Hirshfeld_spin": 0.02}, {"part": "NEt2", "count": 1, "distances_Å": {"Ta–N": 2.095}, "Hirshfeld_charge_e": -0.36, "Hirshfeld_spin": 0.08}, {"part": "NEt2", "count": 1, "distances_Å": {"Ta–N": 2.042}, "Hirshfeld_charge_e": -0.3, "Hirshfeld_spin": 0.04}, {"part": "NEt2", "count": 1, "distances_Å": {"Ta–N": 2.105}, "Hirshfeld_charge_e": -0.38, "Hirshfeld_spin": 0.1}], "angles_degrees": {"N–Ta–N": [89, 104, 106, 109, 124, 127]}, "zero_point_energy_eV": 14.741, "atoms_Å": "Ta 0.000 0.000 0.000; C -0.176 4.096 -0.091; C 0.958 3.087 0.185; C 2.034 3.220 -0.911; C 1.594 3.416 1.551; N 0.433 1.760 0.215; H -0.649 3.877 -1.060; H 0.190 5.140 -0.103; H -0.950 3.999 0.687; H 2.470 4.236 -0.946; H 1.598 2.992 -1.897; H 2.842 2.494 -0.725; H 2.405 2.701 1.764; H 0.837 3.316 2.346; H 2.006 4.442 1.582; C 2.940 -0.515 -2.484; C 2.487 -1.296 -1.243; N 1.044 -1.419 -1.134; C 0.500 -2.497 -1.942; C 0.718 -3.900 -1.356; H 2.532 0.507 -2.443; H 2.574 -0.989 -3.410; H 4.041 -0.451 -2.548; H 2.863 -0.772 -0.346; H 2.983 -2.291 -1.242; H 0.914 -2.484 -2.975; H -0.584 -2.329 -2.042; H 1.788 -4.116 -1.197; H 0.316 -4.678 -2.030; H 0.213 -3.995 -0.383; C -1.219 0.586 3.597; C 0.088 -0.066 3.132; N -0.043 -0.791 1.883; C -0.494 -2.163 2.016; C 0.629 -3.132 2.401; H -1.090 1.104 4.565; H -2.021 -0.162 3.715; H -1.544 1.321 2.844; H 0.467 -0.736 3.932; H 0.845 0.722 3.002; H -1.329 -2.247 2.745; H -0.923 -2.492 1.051; H 1.074 -2.857 3.371; H 0.262 -4.172 2.477; H 1.421 -3.091 1.638; C -3.421 -0.503 0.244; C -2.936 0.245 -0.996; N -1.587 -0.135 -1.376; C -1.332 0.114 -2.783; C -1.321 1.595 -3.188; H -4.446 -0.198 0.521; H -2.756 -0.301 1.098; H -3.412 -1.591 0.063; H -3.033 1.338 -0.805; H -3.634 0.022 -1.834; H -0.350 -0.314 -3.039; H -2.083 -0.418 -3.415; H -1.076 1.714 -4.259; H -2.297 2.076 -3.010; H -0.570 2.134 -2.590"}}], "notes_on_the_results": {"doubts": ["The double hybrid lies 0.71 eV outside the other functionals' range for e⁻ + Ta(NtBu)(NEt2)3 → Ta(NEt2)3⁻ + NtBu. Either side may be wrong, as where one determinant describes a species badly.", "In the reference determinant of B2GP-PLYP-D3(BJ), Ta(NEt2)3⁻ is a mixture of spins (⟨S²⟩ is 1.63, against 0.75 for a pure doublet), which makes B2GP-PLYP-D3(BJ) less sure.", "In B2GP-PLYP-D3(BJ), Ta(NEt2)3⁻ slid away from the electronic state that it started in."]}, "run_times": ["ωB97X-D3(BJ) relaxations of a neutral species, with its vibrations, and its single points in four functionals and with spin–orbit coupling, and its ions at that structure, its Hartree–Fock orbitals and its dipole in small fields, in PySCF (60 atoms): 9,939 s on 60 vCPUs (Intel Xeon).", "search over the ions' shapes, conformers and spins, with the learned potential OrbMol-v2, 5 runs (14 to 60 atoms): 147 to 623 s each on 4 vCPUs (AMD EPYC, Intel Xeon).", "ωB97X-D3(BJ) relaxations of a cation, with its vibrations, and its single points in four functionals and with spin–orbit coupling, in PySCF (60 atoms): 13,592 s on 60 vCPUs (Intel Xeon).", "ωB97X-D3(BJ) relaxations of an anion, with its vibrations, and its single points in four functionals and with spin–orbit coupling, in PySCF (60 atoms): 20,812 s on 60 vCPUs (AMD EPYC).", "search over shapes, conformers and spins, with the learned potential OrbMol-v2, 2 runs (14 to 46 atoms): 24 to 868 s each on 4 vCPUs (AMD EPYC).", "ωB97X-D3(BJ) relaxations of a neutral species, with its vibrations, and its single points in four functionals and with spin–orbit coupling, and its ions at that structure, its Hartree–Fock orbitals and its dipole in small fields, in PySCF, 2 runs (45 to 46 atoms): 5,483 to 6,891 s each on 32 vCPUs (AMD EPYC).", "ωB97X-D3(BJ) relaxations of a cation, with its vibrations, and its single points in four functionals and with spin–orbit coupling, in PySCF, 2 runs (45 to 46 atoms): 3,860 to 5,887 s each on 32 vCPUs (AMD EPYC).", "ωB97X-D3(BJ) relaxations of an anion, with its vibrations, and its single points in four functionals and with spin–orbit coupling, in PySCF, 2 runs (45 to 46 atoms): 5,812 to 11,299 s each on 32 vCPUs (AMD EPYC).", "ωB97X-D3(BJ) relaxations of a neutral species, with its vibrations, and its single points in four functionals and with spin–orbit coupling, and its ions at that structure, its Hartree–Fock orbitals and its dipole in small fields, in PySCF, 2 runs (14 to 15 atoms): 705 to 732 s each on 4 vCPUs (AMD EPYC).", "ωB97X-D3(BJ) relaxations of a cation, with its vibrations, and its single points in four functionals and with spin–orbit coupling, in PySCF, 2 runs (14 to 15 atoms): 371 to 588 s each on 4 vCPUs (AMD EPYC).", "ωB97X-D3(BJ) relaxations of an anion, with its vibrations, and its single points in four functionals and with spin–orbit coupling, in PySCF, 2 runs (14 to 15 atoms): 432 to 656 s each on 4 vCPUs (AMD EPYC)."]}